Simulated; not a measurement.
{"formula": "La3Zn4Ge4", "space_group": "C2/m", "property": "optical response and colour of a metal", "method": {"name": "r²SCAN", "program": "dft", "known_error": "In our tests on 21 metals, its reflectance near 633 nm missed the measured one by 4 percentage points in the median, but by 19 to 28 in copper, TiN and AuAl₂, and in an earlier test by 38 in VN."}, "notes": ["The spectrum is that of independent particles, without local fields or spin–orbit coupling. The free electrons' damping isn't calculated, but taken as 0.1 eV. The transitions between bands are smeared by 0.1 eV, and their lifetimes, which would smooth peaks and dips, are left out.", "A reflectance is a flat surface's at normal incidence, and the colour is that of its mirror reflection in daylight. They and ε are means over polarisations. The film is free-standing and has that mean ε, and the sunlight is AM1.5G. The sphere is far smaller than the wavelength, and a value for a range is a mean over photon energy.", "r²SCAN misplaces the f levels of La, so the transitions from or to them are unreliable.", "The lowest plasmon is taken as the first energy at which ε₁ rises through zero with an ε₂ under 2, or under 5 if that zero is sharp. The strongest peak of energy loss can lie far higher. Over 8 eV ε₁ often grazes zero, so the plasmon can be many eV wide, and another zero could have counted. Its energy hasn't been tested against measurement."], "values": {"unscreened_plasma_energy_of_free_electrons_eV": 2.87, "least_unscreened_plasma_energy_over_polarisations_eV": 2.24, "polarisation_of_plasmon_and_onset": "in the direction in which the crystal conducts best", "lowest_plasmon_eV": 13.67, "interband_onset_eV": null, "reflectance_percent": {"450 nm": 52, "550 nm": 50, "633 nm": 50, "650 nm": 50}, "permittivity_at_633_nm": {"ε1": 7.0, "ε2": 20}, "interband_ε2": {"0.5 eV": 40, "0.75 eV": 25, "1 eV": 23, "1.25 eV": 22, "1.5 eV": 24, "2 eV": 20, "3 eV": 18, "5 eV": 8.7}, "colour_CIELAB": {"L*": 76, "a*": 0, "b*": -1, "C*": 1}, "sunlight_absorbed_by_an_opaque_piece_percent": 48, "daylight_through_a_10_nm_film_percent": 22, "width_of_hyperbolic_range_eV": 0.0, "absorption_of_a_small_sphere_in_water_um2_per_um3": {"400 to 700 nm": 12, "700 to 1350 nm": 4.7}, "mean_interband_ε2_from_800_to_2500_nm": 25}, "structure": {"cell": {"a": 15.671, "b": 4.309, "c": 7.301, "beta": 106.37}, "sites": [["La", "2a", 0, 0, 0], ["La", "4i", 0.1408, 0, 0.584], ["Zn", "4i", 0.3434, 0, 0.065], ["Zn", "4i", 0.3547, 0, 0.7249], ["Ge", "4i", 0.2072, 0, 0.1822], ["Ge", "4i", 0.496, 0, 0.3222]], "relaxed_in": "r²SCAN", "starting_structure": "a calculated one from the Alexandria database"}, "ground_state": {"method": "r²SCAN", "program": "dft", "energy_above_hull_meV_per_atom": 27, "magnetic_order": "none"}, "notes_on_the_results": {"notes": ["The free electrons' plasma energy is 2.87 eV (3.5 at 5° from c, 2.8 along b and 2.2 nearly perpendicular to the bc plane). The plasmon is given for light polarised in the direction in which the crystal conducts best. That polarisation's ε₁ first rises through zero at 0.82 eV, but with an ε₂ of 24 that is too damped to count as a plasmon. The lowest zero that is sharp, or has little loss, is the plasmon at 13.67 eV.", "For light polarised in the direction in which the crystal conducts best, the ε₂ of the transitions between bands is already over 1 at 0.3 eV, the lowest energy that is looked at, so no onset is given. A clear window, in which it stays under 1 just above the plasmon, is looked for only where the plasmon lies under 5 eV.", "At 633 nm, depending on the polarisation, the reflectance runs from 49 to 52%, a contrast of 3 points.", "The absorption of a small sphere of it in water has no strong, clear peak between 0.5 and 5 eV, but rises to 62 μm² per μm³ by 5 eV. The sphere's plasmon needs ε₁ near −3.5 and a small ε₂.", "From 0.34 eV to 0.82 eV, ε₁ is negative for one polarisation and positive for another, and that is the widest of several such stretches. But to count as hyperbolic it has to be larger in size than ε₂ in both, and no such range is 0.05 eV wide. Within that stretch it comes nearest at 0.68 eV, where ε is −11 + 35i along b and 10 + 28i perpendicular to the bc plane.", "The remaining notes are on the crystal's structure and ground state.", "The crystal lies 27 meV per atom above another structure of this formula, one from OQMD in space group Immm."]}, "run_times": {"this_property": ["r²SCAN single point with independent-particle optics (11 atoms, 240 k-points, 120-point k-mesh for the optics, 174 bands, k·p interpolation between the k-points): 54 s on 16 vCPUs (AMD EPYC)."]}}